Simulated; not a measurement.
{"subject": "A step of wet etching: the Al–As bond of AlCl₂(H₂O)–AsH₂, attacked in water by HBr, with 3 further water molecules", "context": "The cluster is a free molecule that stands for one site of AlAs, with no lattice to hold it. A metal starts with at most four neighbours here, fewer than it has in many solids, and so may react far more easily than its film. Its levels include its uptake of water, which is taken to be fast, so they aren't like for like with a nonmetal's. It can take up only the case's own few waters, which it shares with any second metal, so it may still have too few. The etchant is met in hydrobromic acid. Clusters and etchants are crossed systematically, so this needn't be a workable etch, and one step's rate isn't a film's etch rate.", "cluster_smiles": "[OH2]->[Al:1]([Cl])([Cl])[AsH2:2]", "etchant_smiles": "[BrH:3]", "numbered_atoms": "1 is the centre, 2 leaves it, and 3 or an atom like it attacks. Protons on N, O, S and halogens are free to move, so the names are of the starting forms.", "total_charge": 0, "method": {"search": "A learned potential (OrbMol-v2), with a correction for the solvent that we fitted to DFT, searched at random for the complexes, intermediates and saddles, with protons passing directly or by way of the other molecules. It kept only paths on which the named etchant breaks the named bond, though a water may bind the centre too, and which leave the cluster's other bonds whole. So an attack by another of the molecules, on another bond or on a capping group may be faster. Most of that search ran on a quicker network that we taught to copy the potential, which then refined the lowest. A second search tried more of the waters on each metal, and other ways of sharing them and their protons, at the minima and saddles of the likelier paths, and a third did so again at those that then seemed to decide the barrier. DFT converged those that seemed clearly lower, and ωB97M-V chose among them. B3LYP-D4 binds each of a metal's ligands about 10 kJ/mol more weakly than ωB97M-V. That, and its liking for H₃O⁺, were then allowed for in choosing those forms, the paths and the side wells. All structures are closed shells, so no path by way of radicals, or of the solid's own electrons and holes, was searched.", "structures_and_vibrations": "B3LYP-D4 in PySCF, in a C-PCM continuum of water with SMD's radii (but at least 2 Å for metals), then converged the lowest candidates, followed each saddle downhill to both its ends by relaxations in short steps, and gave the vibrations, by differences of its forces. Its basis is def2-SVP on H to F, and def2-TZVP on heavier atoms without the main groups' f functions, with diffuse functions on N, chalcogens and halogens. Every structure, vibration and energy here is from DFT or beyond. ", "energies": "Final energies are single points by PySCF, in the def2-TZVPD basis with density fitting, in SMD's continuum of water at 25 °C, with SMD18's radii for Br and I and at least 2 Å for each metal. Elements past Kr have def2's scalar-relativistic core potentials, and there is no other relativity, no spin–orbit coupling and no counterpoise correction. The second continuum is C-PCM, with 1.2 times the van der Waals radii (1.32 Å for H, and at least 2.4 Å for metals) and no surface tensions. The values in a vacuum are on the same structures. There most ions with two or more negative charges don't bind their last electrons, which only the basis holds in. CCSD(T) is a composite estimate of its basis limit in a vacuum, with ωB97M-V's solvation energy added: Hartree–Fock in quadruple zeta, MP2's correlation extrapolated from triple and quadruple zeta (both by PySCF), and Psi4's DLPNO-CCSD(T) less its local MP2 in triple zeta, with its normal cut-offs, but for a tight one on pairs and looser ones on triples. The bases are jun-cc-pV(n+d)Z for H, B to F and Al to Cl, cc-pwCVnZ for the d block, and aug-cc-pwCVnZ less its highest diffuse shell for the heavier p block, with core potentials from Cu on. The d block's outer cores and the heavier p block's d shells are correlated, and other cores are frozen. On 14 small reactions of ours, the local approximation was 0.014 eV (0.6% of their mean size) from canonical CCSD(T) on average, and at most 0.04 eV (3%), and bound every complex a little too weakly.", "charges_and_bond_orders": "Charges, Wiberg's bond orders (both in intrinsic atomic orbitals) and frontier levels are ωB97M-V's in SMD. Atoms are numbered by their lines in that point's own structure, and angles are in degrees.", "free_energies": "A free energy adds to each method's energy the zero-point and thermal terms of a rigid rotor and harmonic oscillator, with Grimme's free-rotor entropy for soft modes, at 1 mol/L. Each state is the lowest arrangement that was found for it, with no symmetry number or entropy of conformers, so values are for one bond. Changes of conformer and of hydrogen bonds, the moves of protons away from an intermediate's centre or within the reactants' and products' complexes, and a metal's uptake of water are all taken to be fast.", "barriers_and_rates": "The barrier is the largest rise in free energy along the path, from the separate reactants, their complex, or any intermediate that is reached before that rise's top. B3LYP-D4, with estimated thermal terms, judges which minima off the path are so reached. But where such a minimum seemed deep enough to raise the barrier, and its way in lay within about 30 kJ/mol of that top, ωB97M-V at 25 °C settles it for all methods. Every method's barrier is along the path that is lowest by ωB97M-V, which needn't be its own lowest. Rates are Eyring's, with no tunnelling or recrossing. The continuum is that of pure water at 25 °C at every temperature, which is a rough stand-in for a hot or concentrated bath, and its own entropy is counted in the energy. Bringing molecules together costs a gas's entropy here, so a barrier from the separate reactants probably grows too fast with temperature, by roughly 15 kJ/mol in 100 K, and these rates give no reliable activation energy."}, "known_errors": "These calculations missed their check against measurements, in every method. On 31 measured rates of molecules in water, ωB97M-V's barriers are 13 kJ/mol (17%) off on average, which is over a hundredfold in rate. It orders 49 of 53 clearly different pairs of molecules' rates rightly, but its differences are about as far off as the measured ones are large. Against 19 etch rates of Si, Ge and their compounds, each taken as one site's barrier, it's 27 kJ/mol (30%) off, and orders only 16 of 21 clear pairs rightly, so it doesn't predict selectivities. Its 22 activation energies are 30 kJ/mol (51%) too low on average. No molecule tested an oxidation, fluoride's attack on Si, or any bond of Si or Ge but Si–O, and nothing tested HfO₂, ZrO₂, a low-k film or any III–V compound but AlN. For metals, ωB97M-V's barriers are 15 kJ/mol (29%) too low on average for eight exchanges on dissolved Al and Ga. Against nine etch rates of metals' oxides they are 44 (54%) too low, and order only 8 of 14 clear pairs rightly. In our own tests, three new searches in place of the one, with an earlier and less thorough way of following them up, moved 102 barriers by 4 kJ/mol (6%) on average, 13 of them by over 10, and by at most 26. Converging and vibrating the structures again in a triple-zeta basis on every atom moved 21 smaller cases' barriers by 1.2 kJ/mol (1.4%) on average, and by at most 4. The forces leave out the grid's response. Adding it, on a finer grid, moved 34 structures' free energies by 0.3 kJ/mol on average (0.4% of a typical barrier), and by at most 3.", "separate_reactants": {"about": "The zero of every level is the cluster alone at 1 mol/L, and the etchant together with its waters at 1 mol/L, each in the continuum. That leaves out the coming together of Br⁻ and H₃O⁺ from a dilute bath, whose free energy is +25 kJ/mol by ωB97M-V at 1 mol/L, from three waters round each. Its metal has taken up no more water there, so the other levels include any that it then binds.", "cluster": {"centre": "Al2", "centre's_charge": 0.99, "centre's_neighbours": [{"atoms": "Al2–As5", "group": "AsH₂, which leaves", "length_ang": 2.432, "bond_order": 0.9, "charge": -0.24}, {"atoms": "Al2–O1", "group": "OH₂", "length_ang": 1.892, "bond_order": 0.38, "charge": -0.7, "hydrogen_bonds_accepted": 0, "angle_from_the_leaving_atom": 106}, {"atoms": "Al2–Cl3", "group": "Cl", "length_ang": 2.174, "bond_order": 0.79, "charge": -0.47, "hydrogen_bonds_accepted": 0, "angle_from_the_leaving_atom": 114}, {"atoms": "Al2–Cl4", "group": "Cl", "length_ang": 2.169, "bond_order": 0.79, "charge": -0.47, "hydrogen_bonds_accepted": 0, "angle_from_the_leaving_atom": 120}], "highest_filled_eV": -8.731, "lowest_empty_eV": 0.503}, "etchant_with_its_waters": {"molecules": "Br⁻ + H₃O⁺ + 2 H₂O", "highest_filled_eV": -9.061}}, "mechanism": "direct: no adduct of the new group was found to lie on the path", "lowest_path_found": [{"point": "the reactants' complex", "molecules": "AlAsH₄OCl₂ + Br⁻ + H₃O⁺ + 2 H₂O", "free_energy_at_25_C_kJ_per_mol": {"ωB97M-V": 7.9, "PBE0-D3(BJ)": 0.4, "r²SCAN-D4": 4.7, "LC-ωPBE-D3(BJ)": 4.3, "ωB97M-V in C-PCM": 6.9}, "energy_without_thermal_terms_by_ωB97M-V_kJ_per_mol": -50.6, "centre": "Al2", "centre's_charge": 0.99, "centre's_neighbours": [{"atoms": "Al2–As5", "group": "AsH₂, which leaves", "length_ang": 2.439, "bond_order": 0.86, "charge": -0.24}, {"atoms": "Al2–O1", "group": "OH₂", "length_ang": 1.857, "bond_order": 0.4, "charge": -0.73, "hydrogen_bonds_accepted": 0, "angle_from_the_leaving_atom": 108}, {"atoms": "Al2–Cl3", "group": "Cl", "length_ang": 2.173, "bond_order": 0.79, "charge": -0.47, "hydrogen_bonds_accepted": 0, "angle_from_the_leaving_atom": 113}, {"atoms": "Al2–Cl4", "group": "Cl", "length_ang": 2.171, "bond_order": 0.79, "charge": -0.47, "hydrogen_bonds_accepted": 0, "angle_from_the_leaving_atom": 117}]}, {"point": "saddle 1", "what": "Between the two ends of its descents, H14 moves from O7 to As5.", "unstable_mode_per_cm": "1062i", "that_mode_mostly_changes": ["O7–H14", "As5–H14"], "free_energy_at_25_C_kJ_per_mol": {"ωB97M-V": 27.5, "PBE0-D3(BJ)": 12.8, "r²SCAN-D4": 12.6, "LC-ωPBE-D3(BJ)": 15.3, "ωB97M-V in C-PCM": 31.1}, "energy_without_thermal_terms_by_ωB97M-V_kJ_per_mol": -19.2, "centre": "Al2", "centre's_charge": 1.04, "centre's_neighbours": [{"atoms": "Al2–As5", "group": "AsH₃, which leaves", "length_ang": 2.451, "bond_order": 0.75, "charge": -0.01}, {"atoms": "Al2–O1", "group": "OH₂", "length_ang": 1.819, "bond_order": 0.44, "charge": -0.77, "hydrogen_bonds_accepted": 0, "angle_from_the_leaving_atom": 107}, {"atoms": "Al2–Cl3", "group": "Cl", "length_ang": 2.158, "bond_order": 0.81, "charge": -0.46, "hydrogen_bonds_accepted": 0, "angle_from_the_leaving_atom": 112}, {"atoms": "Al2–Cl4", "group": "Cl", "length_ang": 2.159, "bond_order": 0.81, "charge": -0.46, "hydrogen_bonds_accepted": 0, "angle_from_the_leaving_atom": 113}], "other_changing_bonds": [{"atoms": "As5–H14", "length_ang": 1.773, "bond_order": 0.53}, {"atoms": "O7–H14", "length_ang": 1.249, "bond_order": 0.38}]}, {"point": "intermediate 1", "what": "an intermediate with the bond whole, and no new group other than water on the metal", "molecules": "AlAsH₉O₃Cl₂⁺ + Br⁻ + H₂O", "free_energy_at_25_C_kJ_per_mol": {"ωB97M-V": -80.6, "PBE0-D3(BJ)": -66.5, "r²SCAN-D4": -73.9, "LC-ωPBE-D3(BJ)": -85.5, "ωB97M-V in C-PCM": -87.6}, "energy_without_thermal_terms_by_ωB97M-V_kJ_per_mol": -137.4, "centre": "Al2", "centre's_charge": 1.09, "centre's_neighbours": [{"atoms": "Al2–As5", "group": "AsH₃, which leaves", "length_ang": 2.674, "bond_order": 0.47, "charge": 0.29}, {"atoms": "Al2–O1", "group": "OH₂", "length_ang": 1.916, "bond_order": 0.37, "charge": -0.72, "hydrogen_bonds_accepted": 0, "angle_from_the_leaving_atom": 174}, {"atoms": "Al2–Cl3", "group": "Cl", "length_ang": 2.266, "bond_order": 0.66, "charge": -0.54, "hydrogen_bonds_accepted": 0, "angle_from_the_leaving_atom": 88}, {"atoms": "Al2–Cl4", "group": "Cl", "length_ang": 2.263, "bond_order": 0.66, "charge": -0.53, "hydrogen_bonds_accepted": 0, "angle_from_the_leaving_atom": 91}, {"atoms": "Al2–O7", "group": "OH₂", "length_ang": 1.946, "bond_order": 0.34, "charge": -0.7, "hydrogen_bonds_accepted": 0, "angle_from_the_leaving_atom": 88}, {"atoms": "Al2–O8", "group": "OH₂", "length_ang": 1.969, "bond_order": 0.33, "charge": -0.7, "hydrogen_bonds_accepted": 0, "angle_from_the_leaving_atom": 85}]}, {"point": "saddle 2", "what": "Between the two ends of its descents, Al2–Br6 forms and Al2–As5 breaks.", "unstable_mode_per_cm": "62i", "that_mode_mostly_changes": ["Al2–Br6"], "free_energy_at_25_C_kJ_per_mol": {"ωB97M-V": -46.2, "PBE0-D3(BJ)": -22.4, "r²SCAN-D4": -34.8, "LC-ωPBE-D3(BJ)": -37.5, "ωB97M-V in C-PCM": -51.1}, "energy_without_thermal_terms_by_ωB97M-V_kJ_per_mol": -93.8, "centre": "Al2", "centre's_charge": 1.19, "centre's_neighbours": [{"atoms": "Al2–As5", "group": "AsH₃, which leaves", "length_ang": 4.401, "bond_order": 0, "charge": 0.1}, {"atoms": "Al2–O1", "group": "OH₂", "length_ang": 1.929, "bond_order": 0.36, "charge": -0.7, "hydrogen_bonds_accepted": 0, "angle_from_the_leaving_atom": 165}, {"atoms": "Al2–Cl3", "group": "Cl", "length_ang": 2.165, "bond_order": 0.8, "charge": -0.46, "hydrogen_bonds_accepted": 0, "angle_from_the_leaving_atom": 61}, {"atoms": "Al2–Cl4", "group": "Cl", "length_ang": 2.226, "bond_order": 0.71, "charge": -0.52, "hydrogen_bonds_accepted": 0, "angle_from_the_leaving_atom": 80}, {"atoms": "Al2–Br6", "group": "Br", "length_ang": 3.49, "bond_order": 0.12, "charge": -0.77, "hydrogen_bonds_accepted": 2, "angle_from_the_leaving_atom": 126}, {"atoms": "Al2–O7", "group": "OH₂", "length_ang": 1.875, "bond_order": 0.39, "charge": -0.73, "hydrogen_bonds_accepted": 0, "angle_from_the_leaving_atom": 60}, {"atoms": "Al2–O9", "group": "OH₂", "length_ang": 2.011, "bond_order": 0.32, "charge": -0.7, "hydrogen_bonds_accepted": 0, "angle_from_the_leaving_atom": 107}], "other_imaginary_modes_counted_as_real_per_cm": ["10i"]}, {"point": "the products' complex", "molecules": "AlH₆O₃BrCl₂ + AsH₃ + H₂O", "free_energy_at_25_C_kJ_per_mol": {"ωB97M-V": -82.1, "PBE0-D3(BJ)": -55.2, "r²SCAN-D4": -65.9, "LC-ωPBE-D3(BJ)": -76.2, "ωB97M-V in C-PCM": -98.1}, "energy_without_thermal_terms_by_ωB97M-V_kJ_per_mol": -131.4, "centre": "Al2", "centre's_charge": 1.04, "centre's_neighbours": [{"atoms": "Al2–As5", "group": "AsH₃, which leaves", "length_ang": 4.608, "bond_order": 0, "charge": 0.12}, {"atoms": "Al2–O1", "group": "OH₂", "length_ang": 1.988, "bond_order": 0.32, "charge": -0.71, "hydrogen_bonds_accepted": 0}, {"atoms": "Al2–Cl3", "group": "Cl", "length_ang": 2.279, "bond_order": 0.65, "charge": -0.55, "hydrogen_bonds_accepted": 0}, {"atoms": "Al2–Cl4", "group": "Cl", "length_ang": 2.282, "bond_order": 0.64, "charge": -0.55, "hydrogen_bonds_accepted": 0}, {"atoms": "Al2–Br6", "group": "Br", "length_ang": 2.505, "bond_order": 0.64, "charge": -0.55, "hydrogen_bonds_accepted": 0}, {"atoms": "Al2–O7", "group": "OH₂", "length_ang": 2.015, "bond_order": 0.3, "charge": -0.7, "hydrogen_bonds_accepted": 0}, {"atoms": "Al2–O8", "group": "OH₂", "length_ang": 1.949, "bond_order": 0.34, "charge": -0.71, "hydrogen_bonds_accepted": 0}], "imaginary_modes_counted_as_real_per_cm": ["19i", "14i"]}], "barrier": {"at_25_C_kJ_per_mol": {"ωB97M-V": 34.5, "PBE0-D3(BJ)": 44.2, "r²SCAN-D4": 39.2, "LC-ωPBE-D3(BJ)": 48.0, "ωB97M-V in C-PCM": 36.5}, "range_over_the_methods_kJ_per_mol": 13.5, "that_range_as_percent_of_ωB97M-V's_barrier": 39, "by_ωB97M-V_it_runs": "from intermediate 1 to saddle 2", "its_parts_by_ωB97M-V_kJ_per_mol": {"energy_in_a_vacuum": 89.1, "the_continuum": -45.5, "zero_point_energy": -3.3, "thermal_enthalpy": 1.1, "minus_T_times_entropy": -7.0}, "the_same_rise_by_the_structures'_B3LYP-D4_kJ_per_mol": 39.5}, "rates": [{"celsius": 25, "barrier_by_ωB97M-V_kJ_per_mol": 34.5, "log10_of_the_rate_per_second_with_1_mol_per_L_of_etchant_with_its_parts_together": {"ωB97M-V": 6.8, "PBE0-D3(BJ)": 5.1, "r²SCAN-D4": 5.9, "LC-ωPBE-D3(BJ)": 4.4, "ωB97M-V in C-PCM": 6.4}}, {"celsius": 80, "barrier_by_ωB97M-V_kJ_per_mol": 37.8, "log10_of_the_rate_per_second_with_1_mol_per_L_of_etchant_with_its_parts_together": {"ωB97M-V": 7.3, "PBE0-D3(BJ)": 6.4, "r²SCAN-D4": 7.2, "LC-ωPBE-D3(BJ)": 5.9, "ωB97M-V in C-PCM": 6.7}}], "another_path": {"mechanism": "binding first: the metal takes a new group, beside its waters or in place of one, and the bond breaks afterwards", "points": ["the reactants' complex", "saddle 1", "intermediate 1", {"point": "saddle 3", "what": "Between the two ends of its descents, Al2–Br6 forms.", "unstable_mode_per_cm": "48i", "that_mode_mostly_changes": ["Al2–Br6"], "free_energy_at_25_C_kJ_per_mol": {"ωB97M-V": -33.4, "PBE0-D3(BJ)": -20.3, "r²SCAN-D4": -23.7, "LC-ωPBE-D3(BJ)": -39.0, "ωB97M-V in C-PCM": -41.6}, "energy_without_thermal_terms_by_ωB97M-V_kJ_per_mol": -95.5, "centre": "Al2", "centre's_charge": 1.0, "centre's_neighbours": [{"atoms": "Al2–As5", "group": "AsH₃, which leaves", "length_ang": 2.616, "bond_order": 0.53, "charge": 0.31}, {"atoms": "Al2–O1", "group": "OH₂", "length_ang": 1.942, "bond_order": 0.35, "charge": -0.72, "hydrogen_bonds_accepted": 0, "angle_from_the_leaving_atom": 85}, {"atoms": "Al2–Cl3", "group": "Cl", "length_ang": 2.205, "bond_order": 0.72, "charge": -0.51, "hydrogen_bonds_accepted": 0, "angle_from_the_leaving_atom": 97}, {"atoms": "Al2–Cl4", "group": "Cl", "length_ang": 2.223, "bond_order": 0.7, "charge": -0.5, "hydrogen_bonds_accepted": 0, "angle_from_the_leaving_atom": 89}, {"atoms": "Al2–Br6", "group": "Br", "length_ang": 3.177, "bond_order": 0.23, "charge": -0.71, "hydrogen_bonds_accepted": 2, "angle_from_the_leaving_atom": 77}, {"atoms": "Al2–O7", "group": "OH₂", "length_ang": 1.899, "bond_order": 0.39, "charge": -0.73, "hydrogen_bonds_accepted": 0, "angle_from_the_leaving_atom": 164}]}, {"point": "intermediate 2", "what": "an intermediate with the bond whole, and a new group other than water on the metal", "molecules": "AlAsH₇O₂BrCl₂ + 2 H₂O", "free_energy_at_25_C_kJ_per_mol": {"ωB97M-V": -53.8, "PBE0-D3(BJ)": -36.9, "r²SCAN-D4": -40.5, "LC-ωPBE-D3(BJ)": -56.5, "ωB97M-V in C-PCM": -57.7}, "energy_without_thermal_terms_by_ωB97M-V_kJ_per_mol": -109.1, "centre": "Al2", "centre's_charge": 0.96, "centre's_neighbours": [{"atoms": "Al2–As5", "group": "AsH₃, which leaves", "length_ang": 2.913, "bond_order": 0.32, "charge": 0.23}, {"atoms": "Al2–O1", "group": "OH₂", "length_ang": 1.922, "bond_order": 0.36, "charge": -0.73, "hydrogen_bonds_accepted": 0, "angle_from_the_leaving_atom": 83}, {"atoms": "Al2–Cl3", "group": "Cl", "length_ang": 2.273, "bond_order": 0.65, "charge": -0.54, "hydrogen_bonds_accepted": 0, "angle_from_the_leaving_atom": 84}, {"atoms": "Al2–Cl4", "group": "Cl", "length_ang": 2.246, "bond_order": 0.68, "charge": -0.54, "hydrogen_bonds_accepted": 0, "angle_from_the_leaving_atom": 177}, {"atoms": "Al2–Br6", "group": "Br", "length_ang": 2.493, "bond_order": 0.64, "charge": -0.53, "hydrogen_bonds_accepted": 0, "angle_from_the_leaving_atom": 82}, {"atoms": "Al2–O7", "group": "OH₂", "length_ang": 1.944, "bond_order": 0.34, "charge": -0.71, "hydrogen_bonds_accepted": 0, "angle_from_the_leaving_atom": 84}]}, {"point": "saddle 4", "what": "Between the two ends of its descents, Al2–As5 breaks.", "unstable_mode_per_cm": "38i", "that_mode_mostly_changes": ["Al2–As5"], "free_energy_at_25_C_kJ_per_mol": {"ωB97M-V": -50.9, "PBE0-D3(BJ)": -29.8, "r²SCAN-D4": -36.3, "LC-ωPBE-D3(BJ)": -48.1, "ωB97M-V in C-PCM": -67.0}, "energy_without_thermal_terms_by_ωB97M-V_kJ_per_mol": -91.1, "centre": "Al2", "centre's_charge": 1.03, "centre's_neighbours": [{"atoms": "Al2–As5", "group": "AsH₃, which leaves", "length_ang": 3.499, "bond_order": 0.13, "charge": 0.15}, {"atoms": "Al2–O1", "group": "OH₂", "length_ang": 1.944, "bond_order": 0.34, "charge": -0.69, "hydrogen_bonds_accepted": 0, "angle_from_the_leaving_atom": 76}, {"atoms": "Al2–Cl3", "group": "Cl", "length_ang": 2.271, "bond_order": 0.64, "charge": -0.54, "hydrogen_bonds_accepted": 0, "angle_from_the_leaving_atom": 85}, {"atoms": "Al2–Cl4", "group": "Cl", "length_ang": 2.217, "bond_order": 0.72, "charge": -0.5, "hydrogen_bonds_accepted": 0, "angle_from_the_leaving_atom": 77}, {"atoms": "Al2–Br6", "group": "Br", "length_ang": 2.499, "bond_order": 0.64, "charge": -0.53, "hydrogen_bonds_accepted": 0, "angle_from_the_leaving_atom": 85}, {"atoms": "Al2–O7", "group": "OH₂", "length_ang": 1.838, "bond_order": 0.43, "charge": -0.75, "hydrogen_bonds_accepted": 0, "angle_from_the_leaving_atom": 176}], "other_imaginary_modes_counted_as_real_per_cm": ["23i"]}, "the products' complex"], "barrier_at_25_C_kJ_per_mol": {"ωB97M-V": 47.2, "PBE0-D3(BJ)": 46.2, "r²SCAN-D4": 50.3, "LC-ωPBE-D3(BJ)": 46.5, "ωB97M-V in C-PCM": 46.0}}, "net_reaction": {"about": "That bond's reaction with the neutral reagent, between separate molecules in the continuum with no explicit water, each at 1 mol/L but for water, which is pure. Against eight measured equilibria, ωB97M-V's net reactions are 28 kJ/mol (109%) too favourable for the four in which HF replaces a borate's OH, and 6 (47%) off on average for the rest.", "smiles": "Br + [OH2]->[Al]([Cl])([Cl])[AsH2] >> [AsH3] + [OH2]->[Al]([Cl])([Cl])[Br]", "free_energy_at_25_C_kJ_per_mol": {"ωB97M-V": -106.5, "PBE0-D3(BJ)": -98.9, "r²SCAN-D4": -105.9, "LC-ωPBE-D3(BJ)": -102.4, "CCSD(T)": -106.6, "ωB97M-V in C-PCM": -104.0}, "energy_without_thermal_terms_by_ωB97M-V_kJ_per_mol": -105.1}, "starts_in_the_search": 10594, "doubts": ["Some of these results are doubtful; see the notes after them."], "series": ["AlCl₂(H₂O) bound to an element of group V, in which what changes is the group that leaves", "AlCl₂(H₂O)–AsH₂ with each etchant"], "structures_ang": {"the separate cluster": ["O 1.563 0.626 0.240", "Al -0.317 0.415 0.195", "Cl -1.082 2.288 -0.600", "Cl -0.775 0.290 2.311", "As -0.726 -1.506 -1.238", "H 2.083 0.505 -0.577", "H 2.002 1.318 0.768", "H -2.233 -1.429 -0.996", "H -0.516 -2.506 -0.104"], "the reactants' complex": ["O 0.326 -0.008 -1.783", "Al 1.750 1.035 -1.205", "Cl 1.017 3.058 -1.502", "Cl 3.328 0.593 -2.630", "As 2.179 0.515 1.139", "Br 0.144 -3.066 -0.846", "O -0.733 -0.234 2.719", "O -1.904 -1.205 0.716", "O -2.106 0.734 -1.052", "H -2.059 -0.442 0.073", "H 0.335 -0.985 -1.552", "H 3.143 -0.634 0.877", "H 3.282 1.546 1.339", "H 0.176 0.015 2.429", "H -0.604 0.318 -1.590", "H -0.608 -0.886 3.428", "H -1.272 -1.843 0.257", "H -1.413 -0.819 1.562", "H -2.834 0.673 -1.693", "H -2.147 1.634 -0.686"], "saddle 1": ["O -1.401 1.149 0.031", "Al -2.155 -0.269 -0.822", "Cl -3.668 -1.033 0.515", "Cl -3.011 0.516 -2.641", "As -0.366 -1.899 -1.210", "Br 2.694 1.035 1.374", "O 2.108 -2.003 0.522", "O 0.714 2.137 -1.056", "O -0.450 0.768 2.393", "H -0.611 1.602 -0.437", "H -1.092 1.015 0.998", "H -1.044 -3.243 -1.310", "H 0.016 -1.732 -2.660", "H 1.093 -1.980 -0.207", "H 2.327 -1.054 0.763", "H 2.850 -2.324 -0.024", "H 1.396 1.884 -0.390", "H 0.752 3.105 -1.103", "H -0.667 1.461 3.038", "H 0.516 0.865 2.224"], "intermediate 1": ["O -1.972 0.291 -0.346", "Al -0.548 -0.897 0.137", "Cl -1.122 -2.532 -1.323", "Cl -1.669 -1.701 1.932", "As 1.601 -2.358 0.766", "Br 1.917 2.659 -0.364", "O 0.501 -0.059 -1.271", "O 0.240 0.472 1.313", "O -1.402 2.785 -0.801", "H -0.426 2.885 -0.730", "H -1.759 1.267 -0.537", "H 1.367 -3.786 1.190", "H 2.635 -2.607 -0.305", "H 2.523 -1.931 1.883", "H 1.053 0.755 -1.115", "H 0.983 -0.628 -1.893", "H 0.785 1.217 0.947", "H -0.327 0.843 2.010", "H -2.763 0.270 0.217", "H -1.618 3.053 -1.709"], "saddle 2": ["O 2.522 0.718 -1.806", "Al 0.794 0.327 -1.043", "Cl -0.049 -1.484 -1.877", "Cl -0.104 1.914 -2.318", "As -3.472 -0.530 -0.381", "Br 2.748 2.608 0.736", "O -0.060 1.001 0.484", "O -0.839 -0.666 2.292", "O 1.828 -0.737 0.315", "H 3.179 -0.003 -1.827", "H 2.927 1.441 -1.255", "H -4.932 -0.738 0.013", "H -3.662 -1.190 -1.743", "H -3.031 -1.836 0.274", "H 0.478 1.718 0.891", "H -0.344 0.360 1.230", "H -1.656 -1.063 1.944", "H -1.104 -0.238 3.122", "H 2.330 -0.184 0.946", "H 2.448 -1.419 0.002"], "the products' complex": ["O -2.140 -0.321 -0.927", "Al -1.216 -0.342 0.833", "Cl 0.025 -0.557 2.732", "Cl -3.257 -0.719 1.780", "As 3.063 1.345 1.109", "Br -1.334 2.160 0.898", "O -1.099 -2.327 0.510", "O 0.431 -0.319 -0.209", "O -0.253 0.298 -2.736", "H -1.612 -0.050 -1.723", "H -2.965 0.192 -0.944", "H 4.196 2.080 0.406", "H 3.979 0.639 2.097", "H 2.747 2.496 2.052", "H -1.723 -2.861 1.031", "H -0.223 -2.730 0.631", "H 0.381 -0.068 -1.167", "H 1.200 0.162 0.178", "H -0.151 1.206 -3.065", "H -0.051 -0.283 -3.487"], "saddle 3": ["O -1.310 0.655 0.272", "Al 0.619 0.613 0.498", "Cl 0.905 2.791 0.309", "Cl 2.642 -0.188 0.951", "As 0.101 0.588 3.062", "Br -0.551 -2.308 0.943", "O 0.795 0.127 -1.330", "O -1.568 1.037 -2.354", "O 1.308 -2.388 -1.772", "H -1.602 0.866 -0.659", "H -1.647 -0.250 0.463", "H 0.687 -0.531 3.878", "H 0.601 1.770 3.854", "H -1.328 0.545 3.536", "H 1.069 -0.820 -1.560", "H 0.039 0.371 -1.918", "H -1.622 1.934 -2.724", "H -2.200 0.503 -2.862", "H 2.233 -2.644 -1.625", "H 0.830 -2.675 -0.962"], "intermediate 2": ["O -1.903 -0.151 -0.071", "Al -1.038 1.426 -0.749", "Cl -2.058 1.050 -2.745", "Cl -2.489 2.905 0.117", "As 0.936 -0.484 -1.722", "Br 0.619 3.059 -1.643", "O -0.017 1.350 0.904", "O 1.640 -0.606 1.597", "O -0.727 -1.986 1.319", "H -2.434 -0.622 -0.735", "H 0.167 -1.620 1.510", "H 0.804 -1.992 -1.607", "H 2.393 -0.410 -1.303", "H 1.196 -0.450 -3.214", "H 0.632 0.614 1.112", "H 0.434 2.182 1.126", "H 2.351 -0.801 0.964", "H 2.075 -0.490 2.457", "H -1.437 -0.858 0.496", "H -1.145 -2.115 2.185"], "saddle 4": ["O -1.594 1.079 -0.096", "Al 0.095 0.138 -0.292", "Cl 0.998 2.023 0.597", "Cl 1.927 -0.424 -1.405", "As -0.158 2.034 -3.222", "Br -1.318 -1.517 -1.518", "O 0.114 -0.822 1.275", "O 1.806 -0.146 3.145", "O -0.322 -3.399 1.269", "H -1.584 2.045 0.023", "H -2.346 0.845 -0.669", "H 1.062 2.905 -3.498", "H -1.124 3.009 -3.890", "H 0.029 1.204 -4.486", "H 0.752 -0.578 2.020", "H -0.057 -1.817 1.301", "H 1.410 -0.106 4.031", "H 2.049 0.773 2.940", "H -0.861 -3.542 0.472", "H -0.879 -3.704 2.004"]}, "notes_on_the_results": {"doubts": ["Another path's highest level is nearly as low, and its barrier differs by over 10 kJ/mol. Which of the two is taken is uncertain."]}, "run_times": ["search by a learned potential (OrbMol-v2) plus a model of solvation, 6 runs (11 to 20 atoms): 127 to 1,380 s each on 16 vCPUs (AMD EPYC, Intel Xeon).", "convergence of saddles, with the descents to their ends, by B3LYP-D4 in C-PCM water, in PySCF, 6 runs (20 atoms): 734 to 1,272 s each on 8 vCPUs (AMD EPYC, Intel Xeon).", "relaxation of the lowest candidates by B3LYP-D4 in C-PCM water, in PySCF, 5 runs (20 atoms): 191 to 597 s each on 8 vCPUs (AMD EPYC, Intel Xeon).", "vibrations by B3LYP-D4 in C-PCM water, in PySCF, 9 runs (20 atoms): 543 to 833 s each on 16 vCPUs (AMD EPYC, Intel Xeon).", "def2-TZVPD single points in PySCF, in four functionals in SMD water, and in ωB97M-V also in C-PCM and a vacuum, 16 runs (2 to 20 atoms): 16 to 832 s each on 4 vCPUs (AMD EPYC, Intel Xeon).", "search by a learned potential (OrbMol-v2) plus a model of solvation, 4 runs (2 to 9 atoms): 15 to 178 s each on 4 vCPUs (AMD EPYC).", "relaxation of the lowest candidates by B3LYP-D4 in C-PCM water, in PySCF, 5 runs (2 to 11 atoms): 16 to 141 s each on 4 vCPUs (AMD EPYC).", "vibrations by B3LYP-D4 in C-PCM water, in PySCF, 5 runs (2 to 11 atoms): 7 to 268 s each on 4 vCPUs (AMD EPYC, Intel Xeon)."]}